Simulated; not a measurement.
{"formula": "HfNiZn11", "space_group": "C2/m", "property": "plasma frequency and Fermi velocity", "method": {"name": "r²SCAN", "program": "The DFT code and BoltzTraP2 26.3.1", "known_error": "In our tests on 28 metals, its plasma frequencies missed the measured ones by 13% in the median and were mostly too high, most of all in the magnets Fe and FeSn, at 1.7 and 2.6 times the measured."}, "notes": ["BoltzTraP2 interpolated the bands from 7251 irreducible k-points. The sums over the Fermi surface are at 300 K, without spin–orbit coupling. The plasma frequency is Drude's, unscreened. All electrons are taken to have one mean free path λ, which isn't calculated. Correlations that make electrons heavier are left out."], "structure": {"cell": {"a": 4.979, "b": 12.18, "c": 6.526, "beta": 112.21}, "sites": [["Hf", "2a", 0, 0, 0], ["Ni", "2c", 0, 0, 0.5], ["Zn", "2d", 0, 0.5, 0.5], ["Zn", "4e", 0.25, 0.25, 0], ["Zn", "8j", 0.1124, 0.3955, 0.2145], ["Zn", "8j", 0.1626, 0.1708, 0.3549]], "relaxed_in": "r²SCAN", "starting_structure": "a calculated one from the Alexandria database"}, "values": {"plasma_frequency_eV": 4.85, "rms_fermi_velocity_1e5_m_per_s": 6.94, "resistivity_times_mean_free_path_1e-16_ohm_m2": 15.3, "lowest_plasma_frequency_eV": 4.33, "highest_plasma_frequency_eV": 5.69, "resistivity_times_mean_free_path_along_best_axis_1e-16_ohm_m2": 11.7, "resistivity_times_mean_free_path_along_worst_axis_1e-16_ohm_m2": 18.3}, "ground_state": {"method": "r²SCAN", "program": "dft", "energy_above_hull_meV_per_atom": 13, "magnetic_order": "none"}, "notes_on_the_results": {"notes": ["The plasma frequency is 5.69 eV at 3° from a, 4.40 at 3° from the normal to the ab plane and 4.33 along b, with a root mean square of 4.85. On their own k-mesh, these sums have 0.26 states per eV and atom at the Fermi level.", "The resistivity times λ is 11.7 × 10⁻¹⁶ Ω m² at 2° from a, 18.0 at 2° from the normal to the ab plane and 18.3 along b, with a harmonic mean of 15.3."]}, "run_times": {"this_property": ["r²SCAN single point with band energies, 13 runs (13 atoms, 288 k-points): from 22 s (bands at 124 k-points) to 76 s (bands at 1,813 k-points) on 16 vCPUs, summing to 9.3 min.", "BoltzTraP2, band interpolation and Boltzmann transport, 4 runs (13 atoms, 6 bands): from 7 s (124 irreducible k-points) to 43 s (2,529 irreducible k-points) on 4 vCPUs (AMD EPYC), summing to 70 s.", "BoltzTraP2, band interpolation and Boltzmann transport (13 atoms, 6 bands, 7,251 irreducible k-points): 2.3 min on 32 vCPUs (Intel Xeon).", "Together these used 3.8 vCPU-hours."]}}